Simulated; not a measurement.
{"title": "Hydrogen transfer between ligands, on α-cristobalite SiO₂(101) with 4.9 single silanols per nm²: first Hf(NEtMe)₄ binds at O–H and loses NEtMe as HNEtMe; and in this step one grafted NEtMe takes a hydrogen from another and leaves as HNEtMe", "sort": "hydrogen transfer between ligands", "process": "Steps of this sort occur in a precursor's thermal decomposition, as in chemical vapour deposition. These molecules and this surface are one of many combinations that were calculated for comparison, and need not be a working process.", "equation": "O–Hf(NEtMe)₃* → O–Hf(NEtMe)(NMeCHMe)* + HNEtMe", "notation": "A star marks what is bound to the surface. The atoms before a grafted atom count the surface's hydrogens that its ligands have taken, and it may be bonded to more. NEtMe is ethylmethylamido.", "surface": "α-cristobalite SiO₂(101) with 4.9 single silanols per nm², carrying the product of O–H* + Hf(NEtMe)₄ → O–Hf(NEtMe)₃* + HNEtMe. Its Hf atom is bonded to one O and one OH of the face's own", "molecules": ["Hf(NEtMe)₄, tetrakis(ethylmethylamido)hafnium (TEMAH)", "HNEtMe, ethylmethylamine"], "series": [{"series": "on several surfaces: first Hf(NEtMe)₄ binds at X–H and loses NEtMe as HNEtMe; and in this step one grafted NEtMe takes a hydrogen from another and leaves as HNEtMe", "what_changes": "the surface", "here": "α-cristobalite SiO₂(101) with 4.9 single silanols per nm²"}, {"series": "on α-cristobalite SiO₂(101) with 4.9 single silanols per nm²: first M(NEtMe)₄ binds at O–H and loses NEtMe as HNEtMe; and in this step one grafted NEtMe takes a hydrogen from another and leaves as HNEtMe", "what_changes": "the central atom M", "here": "Hf"}, {"series": "on α-cristobalite SiO₂(101) with 4.9 single silanols per nm²: first HfL₄ binds at O–H and loses L as HL; and in this step one grafted L takes a hydrogen from another and leaves as HL", "what_changes": "the ligand L", "here": "NEtMe"}], "method": {"slab": "The slab was cut from the bulk crystal, with two sheets of tetrahedra. Its lowest layers are held at the bulk's places, and their cut bonds are capped with H. Its top was annealed with the learned potential PET-MAD-S 1.6, and r²SCAN+rVV10 then chose among several forms. The cell has r²SCAN+rVV10's own lattice constants. For this record DFT relaxed all but the 40 held atoms of the slab's 148 (HfSi₃₂C₉H₃₉N₃O₆₄), in a periodic cell of 12.86 by 12.86 Å at 99° (1.63 nm²) that is 25 Å high.", "dft": "Plane-wave PAW DFT in our DFT code, with a cutoff of 540 eV (around which the plane waves fade out), the Γ point alone, Gaussian smearing of 0.01 eV and a dipole correction. Each gas is one molecule in a box, at the same cutoff. Structures were converged on r²SCAN+rVV10's own forces, to 0.03 eV/Å unless a doubt says otherwise, by our optimiser, in which a learned potential only chooses the next point. Each energy is then a single point with a search for lower electronic states, magnetic ones included. The values in HSE06-D3(BJ), rev-vdW-DF2, RPBE and ωB97M-V are such single points on r²SCAN+rVV10's structures, and not those methods' own minima or saddles. RPBE has no dispersion term, so can put a state that dispersion binds, as it does a large adsorbed molecule, far too high.", "search": "Paths were searched with the potential PET-MAD (PET-MAD-S 1.6, learned from r²SCAN without spin), with D3(BJ) added. From 6 choices of reacting atoms it relaxed 224 poses with the bonds half made, tried to climb from 32 of them to saddles, and drove the bonds from 20 other starts, and found 52 paths, repeats included. A second learned potential made 174 further searches for saddles. 6 of the lowest paths were then tried in DFT. The record gives one that runs downhill from the gas if there is one, and otherwise the lowest, preferring those without side reactions. Each saddle has a negative curvature in DFT, and was followed down on both sides. A lower path, or another reaction altogether, may exist.", "zero_point_terms": "They are harmonic, from the vibrations of 14 atoms at and around the reacting bonds, with all the others held. Each is for r²SCAN+rVV10's own states, and needn't suit a method whose value is between others. None is given for a value whose free molecule isn't wholly among those atoms.", "warnings": "The optimiser's points go through the program's interface for dynamics, which can warn of a trajectory's energy whenever the search jumps to an unrelated structure. A real change of electronic state at a given structure shows against its single point, and is then listed as a doubt."}, "known_errors": ["This sort of step hasn't been checked against measurements. Where 17 of our saddles' energies from the gas were set against experiments, mostly for small molecules on silicon and metals, r²SCAN+rVV10 was off by 0.38 eV on average (70% of their mean size), and too low in 16. On the same structures the error was 0.30 eV (55%) in rev-vdW-DF2, 0.28 eV (51%) in RPBE.", "In 97 random steps of this kind, searched with one potential, a second search with twice the tries found a path more than 0.1 eV lower, or one with no barrier, in 16, where barriers averaged 0.9 eV. Three slower ones hadn't ended, and neither search can find a mechanism that wasn't among its routes.", "On our structures, mostly of non-metals, VASP's single points repeated 133 of r²SCAN+rVV10's barriers to 0.008 eV on average (1% of their mean size), and 159 reaction energies to 0.012 eV (1%). A finer k-mesh moved such values by under 0.01 eV on average (under 1%), and by 0.17 eV at most.", "Energies are electronic ones, extrapolated to no smearing, with no zero-point, thermal or entropy terms and no spin–orbit coupling. They hold for this slab and coverage, and the slab's size wasn't varied for this case."], "reacting_bonds": {"site_and_mechanism": "from a CH₂ bonded to one C and one N", "bonds_to_form": ["H121–N127", "Hf112–C114"], "bonds_to_break": ["C114–H121"], "bonds_free_to_break_or_stay": ["Hf112–N127"]}, "outcome": "One saddle was found on the path. The path's largest rise is from the surface before the step to the products apart.", "values": [{"quantity": "barrier", "definition": "The energy of the saddle less that of the surface before the step.", "eV": {"r²SCAN+rVV10": 1.42, "HSE06-D3(BJ)": 1.45, "rev-vdW-DF2": 1.38, "RPBE": 1.52, "ωB97M-V": 1.61}, "agreement": "The slab's 4 methods with dispersion span 0.23 eV, or 16% of r²SCAN+rVV10's value.", "zero_point_term_to_add_eV": {"r²SCAN+rVV10": -0.15}}, {"quantity": "reverse barrier, with further reactions", "definition": "The energy of the saddle less that of the path's end. It isn't that of the equation as written, since other bonds have changed too (in the path's end, H109–N115 formed).", "eV": {"r²SCAN+rVV10": 0.79, "HSE06-D3(BJ)": 0.82, "rev-vdW-DF2": 0.77, "RPBE": 0.66, "ωB97M-V": 1.04}, "agreement": "The slab's 4 methods with dispersion span 0.27 eV, or 34% of r²SCAN+rVV10's value.", "zero_point_term_to_add_eV": {"r²SCAN+rVV10": -0.21}}, {"quantity": "largest rise, with further reactions", "definition": "Each method's own largest rise from one state to a later one, between the reactants and the products, among the states that it calculated. In r²SCAN+rVV10 it's from the surface before the step to the products apart. It isn't that of the equation as written, since other bonds have changed too (in the surface after the step, H109–N115 formed).", "eV": {"r²SCAN+rVV10": 1.92, "HSE06-D3(BJ)": 1.84, "rev-vdW-DF2": 1.76, "RPBE": 1.52, "ωB97M-V": 1.95}, "agreement": "The slab's 4 methods with dispersion span 0.19 eV, or 10% of r²SCAN+rVV10's value."}, {"quantity": "reaction energy, with further reactions", "definition": "The energy of the products apart less that of the surface before the step. It's negative where the step releases energy. The surface after was relaxed from this path's end, and may not be in its lowest form. It isn't that of the equation as written, since other bonds have changed too (in the surface after the step, H109–N115 formed).", "eV": {"r²SCAN+rVV10": 1.92, "HSE06-D3(BJ)": 1.84, "rev-vdW-DF2": 1.76, "RPBE": 0.91, "ωB97M-V": 1.95}, "agreement": "The slab's 4 methods with dispersion agree on the sign, and span 0.19 eV, or 10% of r²SCAN+rVV10's value. RPBE, without dispersion, has the same sign as r²SCAN+rVV10."}, {"quantity": "reaction energy to the lowest product found", "definition": "The same equation's energy, to the lowest product of a separate search over sites and conformers, which a learned potential proposed and DFT relaxed. No path to that product was calculated. This case's series take this value. Its route or site, before it relaxed: from a CH₂ bonded to one C and one N. In it Hf112 is bonded to N139, O98, N115, C138 and O104; C138 is bonded to H144, N139, C137 and Hf112.", "eV": {"r²SCAN+rVV10": 2.39, "HSE06-D3(BJ)": 2.28, "rev-vdW-DF2": 2.24, "RPBE": 1.17, "ωB97M-V": 2.44}, "agreement": "The slab's 4 methods with dispersion agree on the sign, and span 0.20 eV, or 8% of r²SCAN+rVV10's value. RPBE, without dispersion, has the same sign as r²SCAN+rVV10."}, {"quantity": "reaction energy before anything leaves, with further reactions", "definition": "The energy of the path's end less that of the surface before the step. It isn't that of the equation as written, since other bonds have changed too (in the path's end, H109–N115 formed).", "eV": {"r²SCAN+rVV10": 0.63, "HSE06-D3(BJ)": 0.62, "rev-vdW-DF2": 0.61, "RPBE": 0.86, "ωB97M-V": 0.57}, "agreement": "The slab's 4 methods with dispersion agree on the sign, and span 0.06 eV, or 10% of r²SCAN+rVV10's value. RPBE, without dispersion, has the same sign as r²SCAN+rVV10.", "zero_point_term_to_add_eV": {"r²SCAN+rVV10": 0.06}}, {"quantity": "desorption energy of what leaves, with further reactions", "definition": "The energy of the products apart less that of the path's end. It includes the surface's relaxation afterwards, and no barrier to it was searched for. It isn't that of the equation as written, since other bonds have changed too (in the surface after the step, H109–N115 formed; in the path's end, H109–N115 formed).", "eV": {"r²SCAN+rVV10": 1.29, "HSE06-D3(BJ)": 1.22, "rev-vdW-DF2": 1.16, "RPBE": 0.05, "ωB97M-V": 1.38}, "agreement": "The slab's 4 methods with dispersion agree on the sign, and span 0.22 eV, or 17% of r²SCAN+rVV10's value. RPBE, without dispersion, has the same sign as r²SCAN+rVV10."}], "rate_constants": {"about": "log₁₀ of rates in s⁻¹ over one saddle at one site, by harmonic transition-state theory. Each takes its method's energies, and r²SCAN+rVV10's quantum vibrations of the atoms that the zero-point terms cover, with those under 50 cm⁻¹ raised to that. The spread is that of the methods with dispersion. It isn't the whole error, since tunnelling, other paths, anharmonic motion and the other atoms' entropy are left out. None is given where a barrier is too low for the theory, or from a molecule that the method binds by under 3kT. They haven't been checked against measurements, and aren't rates of growth or etching.", "tables": [{"of": "From the surface before the step over the saddle. The products lie above this saddle, so the whole step can be far slower.", "rates": [{"celsius": 100, "log10_per_second": {"r²SCAN+rVV10": -4.4, "HSE06-D3(BJ)": -4.8, "rev-vdW-DF2": -3.8, "RPBE": -5.7, "ωB97M-V": -7.0}, "spread_in_decades": 3.2}, {"celsius": 200, "log10_per_second": {"r²SCAN+rVV10": -0.7, "HSE06-D3(BJ)": -1.0, "rev-vdW-DF2": -0.3, "RPBE": -1.8, "ωB97M-V": -2.7}, "spread_in_decades": 2.4}, {"celsius": 300, "log10_per_second": {"r²SCAN+rVV10": 1.7, "HSE06-D3(BJ)": 1.4, "rev-vdW-DF2": 2.1, "RPBE": 0.8, "ωB97M-V": 0.0}, "spread_in_decades": 2.1}, {"celsius": 400, "log10_per_second": {"r²SCAN+rVV10": 3.4, "HSE06-D3(BJ)": 3.2, "rev-vdW-DF2": 3.7, "RPBE": 2.6, "ωB97M-V": 2.0}, "spread_in_decades": 1.7}]}]}, "states": {"about": "All of these are r²SCAN+rVV10's, unless a key names another method. An atom's number is its place in the cell, and a bonded neighbour is any atom within about 1.3 times the sum of the covalent radii, which at a saddle can be a mere contact. Energies count from the surface before the step, with any arriving gas far away. An imaginary wavenumber is from DFT's curvature along a direction that the optimiser's model gave, so its size is a lower limit. Stiff vibrations are the harmonic ones above 1300 cm⁻¹, of the atoms around the reacting bonds alone. A slab's gap and edges are those of the whole thin slab at its k-points, surface states and underside included, so they aren't the material's own. Where a molecule has no bound empty level, its LUMO is a state of its box. The dipole is the whole cell's, and is positive where its positive end is on top.", "in_order": [{"state": "the surface before the step", "is": "a minimum", "energy_eV": 0.0, "lengths_Å": {"H121–N127": 2.62, "Hf112–C114": 3.0, "C114–H121": 1.1, "Hf112–N127": 2.03}, "stiff_vibrations_per_cm": [1334, 1382, 1485, 2689, 2974, 3021], "bonded_neighbours_Å": {"Hf112": "O98 1.99, O104 2.53, N127 2.03, N139 2.04, N115 2.11", "C114": "H121 1.10, H120 1.10, N115 1.48, C113 1.52", "H121": "C114 1.10", "N127": "C128 1.45, C126 1.46, Hf112 2.03"}, "bader_charges_e": {"Hf112": 2.52, "C114": 0.37, "H121": -0.02, "N127": -1.25}, "gap_eV": {"r²SCAN+rVV10": 3.57, "HSE06-D3(BJ)": 4.36}, "band_edges_from_the_vacuum_eV": {"r²SCAN+rVV10": {"highest_filled": -4.76, "lowest_empty": -1.2}, "HSE06-D3(BJ)": {"highest_filled": -5.38, "lowest_empty": -1.02}}, "dipole_e_Å": 0.29}, {"state": "the path's start", "is": "a minimum", "energy_eV": 0.0, "lengths_Å": {"H121–N127": 2.62, "Hf112–C114": 3.0, "C114–H121": 1.1, "Hf112–N127": 2.03}}, {"state": "the saddle", "is": "a saddle", "energy_eV": 1.42, "lengths_Å": {"H121–N127": 1.31, "Hf112–C114": 2.36, "C114–H121": 1.48, "Hf112–N127": 2.22}, "angles_deg": {"C114–H121–N127": 162, "Hf112–N127–H121": 64, "H121–C114–Hf112": 58, "N127–Hf112–C114": 74}, "imaginary_wavenumber_per_cm": 1312, "stiff_vibrations_per_cm": [1318, 1362, 1532, 1823, 2236, 2927], "bonded_neighbours_Å": {"Hf112": "O98 1.99, O104 2.43, H121 2.02, N139 2.03, N115 2.07, N127 2.22, C114 2.36", "C114": "H120 1.10, N115 1.47, C113 1.52, Hf112 2.36", "H121": "N127 1.31, Hf112 2.02", "N127": "H121 1.31, C128 1.45, C126 1.46, Hf112 2.22"}, "bader_charges_e": {"Hf112": 2.5, "C114": -0.01, "H121": 0.32, "N127": -1.23}, "gap_eV": {"r²SCAN+rVV10": 3.17, "HSE06-D3(BJ)": 3.94}, "dipole_e_Å": 0.28}, {"state": "the path's end", "is": "a minimum", "energy_eV": 0.63, "lengths_Å": {"H121–N127": 1.02, "Hf112–C114": 2.23, "C114–H121": 2.45, "Hf112–N127": 2.38}, "stiff_vibrations_per_cm": [1346, 1450, 1569, 2661, 3005, 3450], "bonded_neighbours_Å": {"Hf112": "O98 1.98, O104 2.38, N139 2.03, N115 2.18, N127 2.38, C114 2.23", "C114": "H120 1.10, N115 1.48, C113 1.51, Hf112 2.23", "H121": "N127 1.02", "N127": "H121 1.02, C128 1.47, C126 1.49, Hf112 2.38"}, "bader_charges_e": {"Hf112": 2.45, "C114": -0.07, "H121": 0.39, "N127": -1.1}, "gap_eV": {"r²SCAN+rVV10": 4.03, "HSE06-D3(BJ)": 4.72}, "dipole_e_Å": 0.77, "other_bonds_since_the_reactants": "H109–N115 formed, and O105–H109 parted"}, {"state": "the surface after the step", "is": "a minimum", "lengths_Å": {"Hf112–C114": 2.18}, "stiff_vibrations_per_cm": [1344, 1568, 2564, 2997], "bonded_neighbours_Å": {"Hf112": "O98 1.94, O104 2.26, N139 2.01, N115 2.17, C114 2.18", "C114": "H120 1.10, N115 1.49, C113 1.51, Hf112 2.18"}, "bader_charges_e": {"Hf112": 2.4, "C114": -0.09}, "gap_eV": {"r²SCAN+rVV10": 4.0, "HSE06-D3(BJ)": 4.81}, "band_edges_from_the_vacuum_eV": {"r²SCAN+rVV10": {"highest_filled": -5.3, "lowest_empty": -1.3}, "HSE06-D3(BJ)": {"highest_filled": -5.9, "lowest_empty": -1.09}}, "dipole_e_Å": 0.42, "other_bonds_since_the_reactants": "H109–N115 formed, and O105–H109 parted"}, {"state": "the leaving gas", "is": "a molecule of C₃H₉N", "lengths_Å": {"H121–N127": 1.01}, "stiff_vibrations_per_cm": [1472, 3492], "bonded_neighbours_Å": {"H121": "N127 1.01", "N127": "H121 1.01, C128 1.45, C126 1.45"}, "bader_charges_e": {"H121": 0.33, "N127": -1.03}, "homo_lumo_gap_eV": {"r²SCAN+rVV10": 5.15, "HSE06-D3(BJ)": 5.6}}]}, "structures": {"about": "Positions in Å of the reacting groups and the atoms that hold them, with the vacuum along +z. The slab is periodic in its plane, so two bonded atoms may be printed a cell apart. The minima and saddles are r²SCAN+rVV10's.", "the path's start": "O98 1.58 11.29 13.78; O104 4.61 11.69 14.20; Hf112 2.44 11.77 15.50; C113 1.64 15.26 17.42; C114 2.71 14.18 17.26; N115 2.93 13.79 15.86; H120 3.66 14.53 17.69; H121 2.41 13.31 17.86; C125 -1.52 11.07 15.73; C126 -0.51 12.18 16.00; N127 0.73 11.73 16.60; C128 0.58 11.30 17.98; H129 -1.84 10.59 16.66; H130 -1.09 10.32 15.08; H131 -2.41 11.48 15.25; H132 -0.28 12.67 15.05; H133 -0.97 12.96 16.64; H134 0.18 12.11 18.60; H135 1.54 11.00 18.39; H136 -0.11 10.45 18.08; N139 3.55 10.45 16.59", "the saddle": "O98 1.53 11.25 13.86; O104 4.60 11.60 14.15; Hf112 2.57 11.69 15.50; C113 1.60 14.61 17.46; C114 2.56 13.55 16.95; N115 2.98 13.71 15.55; H120 3.43 13.46 17.62; H121 1.56 12.47 17.05; C125 -1.40 10.83 15.67; C126 -0.51 11.94 16.22; N127 0.76 11.46 16.76; C128 0.64 10.63 17.94; H129 -1.70 10.14 16.45; H130 -0.87 10.27 14.90; H131 -2.30 11.25 15.23; H132 -0.29 12.66 15.43; H133 -1.06 12.49 17.01; H134 -0.08 11.05 18.65; H135 1.61 10.56 18.43; H136 0.31 9.61 17.71; N139 3.68 10.31 16.50", "the path's end": "O98 1.52 11.25 13.85; O104 4.59 11.62 14.13; Hf112 2.60 11.66 15.45; C113 1.34 14.32 17.28; C114 2.47 13.44 16.79; N115 3.02 13.80 15.46; H120 3.30 13.43 17.51; H121 0.33 12.28 16.62; C125 -0.73 9.34 15.41; C126 -0.73 10.82 15.74; N127 0.48 11.29 16.47; C128 0.59 10.70 17.82; H129 -0.69 8.71 16.30; H130 0.09 9.07 14.75; H131 -1.66 9.10 14.88; H132 -0.79 11.41 14.83; H133 -1.60 11.06 16.35; H134 -0.36 10.77 18.36; H135 1.37 11.24 18.37; H136 0.89 9.66 17.75; N139 3.66 10.28 16.50"}, "notes_on_the_results": {"doubts": ["By the path's end, H109–N115 formed, and O105–H109 parted too. The equation doesn't show that, and the energies include it."]}, "run_times": ["search for the lowest product with the learned potential PET-MAD and D3(BJ), 2 runs (148 to 161 atoms): 606 to 1,077 s each on 16 vCPUs (AMD EPYC, Intel Xeon).", "first guesses at the step's saddles with the learned potential PET-MAD and D3(BJ), 2 runs (148 to 161 atoms): 890 to 967 s each on 16 vCPUs (AMD EPYC).", "relaxations with a learned potential, and not DFT, 2 runs (135 to 148 atoms): 26 to 71 s each on one shared H100.", "checks of the proposed structures with the learned potential PET-MAD and D3(BJ), 3 runs (148 to 161 atoms): 67 to 277 s each on 8 vCPUs (AMD EPYC, Intel Xeon).", "r²SCAN+rVV10 relaxation in our DFT code, with the learned potential PET-MAD choosing the steps, 12 runs (112 to 148 atoms): 32 to 182 s each on 16 vCPUs (AMD EPYC, Intel Xeon).", "r²SCAN+rVV10 single point in our DFT code, with a search for lower electronic states, 15 runs (112 to 148 atoms): 43 to 194 s each on 16 vCPUs (AMD EPYC, Intel Xeon).", "r²SCAN+rVV10 relaxation of a molecule in our DFT code, with the learned potential PET-MAD choosing the steps (49 atoms): 60 s on 16 vCPUs (AMD EPYC).", "r²SCAN+rVV10 single point of a molecule in our DFT code, with a search for lower electronic states (49 atoms): 68 s on 16 vCPUs (AMD EPYC).", "search for the step's paths with the learned potential PET-MAD and D3(BJ) (148 atoms): 3,964 s on 16 vCPUs (AMD EPYC).", "searches for saddles and their ends with a learned potential, and not DFT, 3 runs (148 atoms): 38 to 93 s each on one shared H100.", "turning groups about their bonds, with no energies: 5 s on 4 vCPUs (AMD EPYC).", "r²SCAN+rVV10 search for saddles and their ends in our DFT code, with the learned potential PET-MAD choosing the steps (148 atoms): 1,481 s on 16 vCPUs (AMD EPYC).", "r²SCAN+rVV10 relaxation of a molecule in our DFT code, with the learned potential PET-MAD choosing the steps, 2 runs (13 atoms): 34 to 44 s each on 8 vCPUs (AMD EPYC, Intel Xeon).", "r²SCAN+rVV10 single point of a molecule in our DFT code, with a search for lower electronic states, 2 runs (13 atoms): 31 to 57 s each on 8 vCPUs (AMD EPYC).", "rev-vdW-DF2 single point in our DFT code, with a search for lower electronic states, 2 runs (135 to 148 atoms): 81 to 84 s each on 16 vCPUs (AMD EPYC, Intel Xeon).", "RPBE single point in our DFT code, with a search for lower electronic states, 2 runs (135 to 148 atoms): 48 to 53 s each on 16 vCPUs (AMD EPYC).", "HSE06-D3(BJ) single point in our DFT code, with a search for lower electronic states, 2 runs (135 to 148 atoms): 14 to 20 s each on one H200.", "ωB97M-V single point in our DFT code, with a search for lower electronic states, 2 runs (135 to 148 atoms): 27 to 34 s each on one H200.", "rev-vdW-DF2 single point of a molecule in our DFT code, with a search for lower electronic states (13 atoms): 39 s on 8 vCPUs (AMD EPYC).", "RPBE single point of a molecule in our DFT code, with a search for lower electronic states (13 atoms): 20 s on 8 vCPUs (AMD EPYC).", "HSE06-D3(BJ) single point of a molecule in our DFT code, with a search for lower electronic states (13 atoms): 33 s on 8 vCPUs (AMD EPYC).", "ωB97M-V single point of a molecule in our DFT code, with a search for lower electronic states (13 atoms): 85 s on 8 vCPUs (AMD EPYC).", "rev-vdW-DF2 single points on 3 structures in our DFT code, with a search for lower electronic states (148 atoms): 228 s on 16 vCPUs (AMD EPYC).", "RPBE single points on 3 structures in our DFT code, with a search for lower electronic states (148 atoms): 166 s on 16 vCPUs (AMD EPYC).", "HSE06-D3(BJ) single points on 3 structures in our DFT code, with a search for lower electronic states (148 atoms): 69 s on one H200.", "ωB97M-V single points on 3 structures in our DFT code, with a search for lower electronic states (148 atoms): 93 s on one H200.", "r²SCAN+rVV10 force constants by finite differences in our DFT code, 4 runs (135 to 148 atoms): 736 to 2,053 s each on 16 vCPUs (AMD EPYC, Intel Xeon).", "r²SCAN+rVV10 force constants by finite differences in our DFT code (13 atoms): 122 s on 8 vCPUs (Intel Xeon)."]}